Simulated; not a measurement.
{"material": "Fm-3m Pt(100) on Pa-3 CuS₂(100)", "family": "joints between two conductors", "design": {"substrate": "CuS2", "film": "Pt", "fit": 1}, "method": "One abrupt interface between two stoichiometric slabs in vacuum, at 0 K, with the film strained to the substrate. Indices are on the axes of each space group's standard setting. Each crystal was relaxed beforehand in r²SCAN+rVV10 in VASP. The learned potential PET-MAD ranked its faces and endings, and with D3 chose the arrangement, and but for magnetic metals and some other magnets set the film's thinning and inner displacements and each slab's far face, which DFT holds as they are. r²SCAN+rVV10 in our DFT code (PAW, 480 eV, dipole correction) relaxed up to 6 Å on each side of the interface, and the same atoms of each slab alone, for up to three pairs of endings. The values are those of the pair with the highest work of separation less the cost of its two cuts, which is the potential's less what the bare slabs gain in DFT.", "check_against_measurements": {"summary": "The works were compared with published values for 30 pairs. The 6 pairs of solid elements, whose values rest on estimated surface energies, were 0.27 J/m² off (root mean square), but the 24 of a metal on a carbide, nitride or boride, mostly measured as liquid drops and then raised by 28% (the median by which the solid metals' calculated surface energies exceed their liquids' measured surface tensions), were 1.3 J/m² too high on average, and their differences hardly beat predicting none (1.15 against 1.26 J/m²). The work functions of 41 faces, nearly all of elements, were 0.31 eV off, and 0.11 eV too low on average. Works between other compounds, and the distance, are unchecked. About a fifth of the library was added after this comparison: most of its magnets, ordered alloys and semimetals, every crystal of over 24 atoms, and those with Pr, Nd or a noble gas.", "properties": {"work of separation": {"bar": "missed, with an error in a change of 1.18 J/m², against a bar of 0.45 and 1.44 for predicting no change", "least_change_taken_as_resolved": "1.45 J/m²"}, "contact potential": {"bar": "missed, with an error in a change of 0.41 eV, against a bar of 0.30 and 0.82 for predicting no change", "least_change_taken_as_resolved": "0.45 eV"}}}, "warnings": ["Nothing tests how far the two crystals would react in time, or whether this interface could be grown. Other faces, endings or oxygen contents can give very different values."], "substrate": {"formula": "CuS2", "space_group": "Pa-3", "lattice_lengths_A": [5.761, 5.761, 5.761], "face": "(100)", "cells_in_the_ending": 1, "outer_planes_before_relaxing": "S₂, Cu₂ at 0.6 Å, S₂ at 1.2 Å, S₂ at 2.9 Å", "on_the_relaxed_bare_face": "each element's outermost atom lies at a depth of 0.0 Å for S and 0.7 Å for Cu", "bare_work_function_eV": 5.31}, "film": {"formula": "Pt", "space_group": "Fm-3m", "lattice_lengths_A": [3.935, 3.935, 3.935], "face": "(100)", "cells_in_the_ending": 1, "outer_planes_before_relaxing": "Pt, Pt at 2.0 Å", "note": "The lattice lengths are the unstrained crystal's, and the bare levels the strained film's.", "bare_work_function_eV": 5.86}, "fit": "9 cells of Pt(100) on 2 of CuS₂(100), with [01-1] along [011], in 66.4 Å² and 102 atoms; the film is strained by −2.4% and −2.4% in the plane and +3.6% along its normal", "values": {"work_of_separation_J_per_m2": 2.23, "shortest_distance_across_A": 2.21, "contact_potential_eV": 0.55}, "standard_errors": {}, "definitions": {"work_of_separation_J_per_m2": "The energy to part the interface into two relaxed slabs, with the film still strained.", "shortest_distance_across_A": "The shortest distance between an atom of the substrate and one of the film.", "contact_potential_eV": "The film's work function less the substrate's, on the bare faces that join."}, "search": ["the learned potential PET-MAD, with D3's dispersion, relaxed 32 placings, and has a work of separation of 2.27 J/m² for this one", "CuS₂ ends, before relaxing and in one cell of its face, in S₂, Cu₂ at 0.6 Å, S₂ at 1.2 Å, S₂ at 2.9 Å"], "other_endings": [], "bonding": "shortest distance across 2.21 Å (Pt–S, the film's atom first); contacts within 1.17 times their covalent radii and 0.7 Å of both atoms' shortest: Pt–S 12.1 per nm² at 2.21–2.56 Å, Pt–Cu 6.0 per nm² at 2.75–2.85 Å", "structure": {"cell_A": [[5.761, 5.761, 0.0], [-5.761, 5.761, 0.0], [0.0, 0.0, 35.84]], "symbols": "S S Cu Cu S S S S Cu Cu S S S S Cu Cu S S S S Cu Cu S S S S Cu Cu S S S S Cu Cu S S S S Cu Cu S S S S Cu Cu S S Pt Pt Pt Pt Pt Pt Pt Pt Pt Pt Pt Pt Pt Pt Pt Pt Pt Pt Pt Pt Pt Pt Pt Pt Pt Pt Pt Pt Pt Pt Pt Pt Pt Pt Pt Pt Pt Pt Pt Pt Pt Pt Pt Pt Pt Pt Pt Pt Pt Pt Pt Pt Pt Pt", "substrate_atoms": 48, "positions_from_the_learned_potential_A": [[3.49, 3.61, 6.95], [-0.62, 6.49, 6.94], [-0.11, 2.95, 7.74], [-2.78, 5.83, 7.74], [2.28, 2.37, 8.01], [0.6, 5.25, 8.01], [3.48, 5.16, 9.92], [-0.6, 8.03, 9.92], [-5.74, 5.76, 10.42], [2.85, 2.88, 10.42], [-3.47, 6.35, 11.04], [0.59, 3.47, 11.04], [-2.28, 9.24, 12.84], [-0.58, 6.38, 12.83], [-0.02, 2.87, 13.37], [-2.89, 5.76, 13.34], [2.27, 2.29, 13.96], [0.6, 5.16, 13.97], [3.37, 5.1, 15.85], [-0.75, 7.91, 16.49], [5.61, 5.7, 16.11], [2.81, 2.9, 16.18], [-3.56, 6.37, 16.74], [0.41, 3.28, 16.96], [-2.27, 3.61, 6.95], [-0.62, 0.73, 6.94], [-0.11, 8.71, 7.74], [2.98, 5.83, 7.74], [2.28, 8.13, 8.01], [-5.17, 5.25, 8.01], [-2.28, 5.16, 9.92], [-0.6, 2.27, 9.92], [0.02, 5.76, 10.42], [2.85, 8.64, 10.42], [2.29, 6.35, 11.04], [0.59, 9.23, 11.04], [-2.31, 3.44, 12.73], [5.13, 6.32, 12.74], [0.01, 8.64, 13.2], [2.87, 5.74, 13.39], [2.23, 8.01, 13.86], [0.54, 10.89, 13.87], [-2.31, 5.15, 15.54], [-0.68, 2.15, 15.59], [-0.12, 5.66, 16.12], [-2.84, 2.91, 16.01], [2.16, 6.44, 16.91], [0.73, 9.39, 16.64], [3.0, 5.72, 28.9], [1.08, 5.72, 26.91], [3.01, 5.72, 24.88], [1.08, 5.72, 22.86], [3.02, 5.71, 20.83], [1.06, 5.66, 18.76], [-0.84, 1.88, 28.9], [3.0, 7.64, 26.91], [-0.83, 1.88, 24.88], [3.01, 7.64, 22.85], [-0.87, 1.89, 20.82], [3.07, 7.61, 18.67], [1.08, 3.8, 28.9], [-0.84, 3.8, 26.91], [1.09, 3.8, 24.88], [-0.85, 3.81, 22.83], [1.07, 3.82, 20.85], [-0.94, 3.84, 18.7], [-0.84, 9.56, 28.9], [3.0, 3.8, 26.91], [-0.83, 9.56, 24.88], [3.01, 3.8, 22.88], [-0.82, 9.54, 20.86], [3.04, 3.77, 18.86], [-4.68, 5.72, 28.9], [4.92, 5.72, 26.91], [-4.68, 5.72, 24.88], [4.93, 5.73, 22.87], [-4.69, 5.74, 20.82], [4.95, 5.7, 18.82], [-2.76, 7.64, 28.9], [1.08, 1.88, 26.91], [-2.75, 7.64, 24.88], [1.07, 1.89, 22.87], [-2.76, 7.65, 20.84], [1.04, 1.92, 18.78], [1.08, 7.64, 28.9], [-0.84, 7.64, 26.91], [1.09, 7.64, 24.88], [-0.83, 7.63, 22.87], [1.09, 7.62, 20.85], [-0.88, 7.56, 18.74], [-2.76, 3.8, 28.9], [1.08, 9.56, 26.91], [-2.75, 3.8, 24.88], [1.1, 9.56, 22.85], [-2.76, 3.8, 20.74], [1.07, 9.48, 18.83], [-0.84, 5.72, 28.9], [-2.76, 5.72, 26.91], [-0.83, 5.72, 24.88], [-2.77, 5.73, 22.83], [-0.85, 5.73, 20.77], [-2.82, 5.7, 18.74]], "relaxed_positions_A": [[3.49, 3.61, 6.95], [-0.62, 6.49, 6.94], [-0.11, 2.95, 7.74], [-2.78, 5.83, 7.74], [2.28, 2.37, 8.01], [0.6, 5.25, 8.01], [3.48, 5.16, 9.92], [-0.6, 8.03, 9.92], [-5.74, 5.76, 10.42], [2.85, 2.88, 10.42], [-3.47, 6.35, 11.04], [0.59, 3.47, 11.04], [-2.27, 9.25, 12.9], [-0.59, 6.4, 12.86], [-0.03, 2.87, 13.36], [-2.88, 5.77, 13.38], [2.25, 2.32, 14.0], [0.63, 5.18, 13.98], [3.41, 5.07, 15.96], [-0.73, 7.89, 16.46], [5.65, 5.74, 16.18], [2.79, 2.88, 16.28], [-3.59, 6.4, 16.8], [0.38, 3.34, 16.94], [-2.27, 3.61, 6.95], [-0.62, 0.73, 6.94], [-0.11, 8.71, 7.74], [2.98, 5.83, 7.74], [2.28, 8.13, 8.01], [-5.17, 5.25, 8.01], [-2.28, 5.16, 9.92], [-0.6, 2.27, 9.92], [0.02, 5.76, 10.42], [2.85, 8.64, 10.42], [2.29, 6.35, 11.04], [0.59, 9.23, 11.04], [-2.32, 3.45, 12.75], [5.13, 6.33, 12.76], [0.02, 8.66, 13.22], [2.86, 5.75, 13.35], [2.23, 8.01, 13.86], [0.55, 10.91, 13.9], [-2.28, 5.15, 15.6], [-0.7, 2.17, 15.6], [-0.07, 5.64, 16.17], [-2.87, 2.89, 16.05], [2.16, 6.44, 16.92], [0.75, 9.38, 16.63], [3.01, 5.71, 28.97], [1.09, 5.71, 26.99], [3.01, 5.71, 24.96], [1.08, 5.71, 22.92], [3.01, 5.72, 20.88], [1.08, 5.65, 18.78], [-0.83, 1.87, 28.97], [3.01, 7.63, 26.99], [-0.83, 1.87, 24.96], [3.01, 7.64, 22.92], [-0.84, 1.87, 20.86], [3.1, 7.62, 18.67], [1.09, 3.79, 28.97], [-0.83, 3.79, 26.99], [1.09, 3.79, 24.96], [-0.84, 3.8, 22.88], [1.09, 3.8, 20.88], [-0.91, 3.85, 18.77], [-0.83, 9.55, 28.97], [3.01, 3.79, 26.99], [-0.83, 9.55, 24.96], [3.01, 3.8, 22.93], [-0.82, 9.53, 20.91], [3.06, 3.77, 18.88], [-4.67, 5.71, 28.97], [4.93, 5.71, 26.99], [-4.67, 5.71, 24.96], [4.93, 5.71, 22.93], [-4.68, 5.72, 20.88], [4.96, 5.71, 18.85], [-2.75, 7.63, 28.97], [1.09, 1.87, 26.99], [-2.75, 7.63, 24.96], [1.08, 1.88, 22.92], [-2.76, 7.63, 20.9], [1.09, 1.9, 18.75], [1.09, 7.63, 28.97], [-0.83, 7.63, 26.99], [1.09, 7.63, 24.96], [-0.83, 7.62, 22.93], [1.09, 7.61, 20.9], [-0.89, 7.57, 18.72], [-2.75, 3.79, 28.97], [1.09, 9.55, 26.99], [-2.75, 3.79, 24.96], [1.1, 9.55, 22.91], [-2.76, 3.77, 20.79], [1.03, 9.47, 18.82], [-0.83, 5.71, 28.97], [-2.75, 5.71, 26.99], [-0.83, 5.71, 24.96], [-2.75, 5.7, 22.9], [-0.84, 5.73, 20.82], [-2.81, 5.68, 18.79]], "largest_force_eV_per_A": 0.031}, "run_times": ["structure search with the learned potential PET-MAD and D3 (102 atoms): 135 s on 16 vCPUs (AMD EPYC).", "r²SCAN+rVV10 relaxation of a slab in our DFT code, 3 runs (48 to 102 atoms): 24 to 156 s each on 16 vCPUs (AMD EPYC).", "r²SCAN+rVV10 single point of a slab in our DFT code, 3 runs (48 to 102 atoms): 34 to 152 s each on 16 vCPUs (AMD EPYC, Intel Xeon)."]}